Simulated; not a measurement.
{"formula": "ScRhPtGa", "space_group": "I-4m2", "property": "electric field gradients and quadrupole couplings", "method": {"name": "r²SCAN", "program": "dft", "known_error": "These runs use's own PAW data, which differ from the ground state's."}, "notes": ["The gradients are for atoms at rest. Vzz is the tensor's principal value of largest size. A coupling is the size of eQVzz/h, for the isotope's tabulated quadrupole moment Q (Stone, IAEA, INDC(NDS)-0833, 2021).", "Spin–orbit coupling is left out, which can move the gradients at and beside Pt. In our tests it moved some heavy elements' by next to nothing, and Bi's in Bi₂Se₃ by over half.", "We haven't compared a gradient at Pt with measurement, so the known error doesn't cover it."], "caution": "Some of these results are doubtful; see the notes after them.", "structure": {"cell": {"a": 4.168, "c": 7.072}, "sites": [["Sc", "2a", 0, 0, 0], ["Rh", "2c", 0, 0.5, 0.25], ["Pt", "2d", 0, 0.5, 0.75], ["Ga", "2b", 0, 0, 0.5]], "relaxed_in": "r²SCAN", "starting_structure": "a calculated one from the Alexandria database"}, "values": {"sites": {"Sc": {"Vzz_1e21_V_per_m2": -0.98, "asymmetry": 0.0, "isotope": "45Sc", "quadrupole_coupling_size_MHz": 5.22, "highest_NQR_line_MHz": 1.12}, "Rh": {"Vzz_1e21_V_per_m2": 3.35, "asymmetry": 0.0}, "Pt": {"Vzz_1e21_V_per_m2": 12.5, "asymmetry": 0.0, "Vzz_axis": "along c"}, "Ga": {"Vzz_1e21_V_per_m2": -0.38, "asymmetry": 0.0, "isotope": "69Ga", "quadrupole_coupling_size_MHz": 1.56, "highest_NQR_line_MHz": 0.78}}}, "ground_state": {"method": "r²SCAN", "program": "dft", "energy_above_hull_meV_per_atom": 31, "magnetic_order": "none"}, "notes_on_the_results": {"notes": ["By Löwdin's projections in the DFT code, Pt's d orbitals hold 8.96 electrons, and dxy + dx²−y² − (dxz + dyz)/2 − dz² is −0.03, with z along the axis of Vzz. These counts move charge from anions to cations, so they compare only between sites with like neighbours, and to about 0.03 electron. A positive imbalance makes Vzz more positive, but uneven p orbitals, which aren't counted, often outweigh it.", "The gradient at Pt is what is left of large parts that cancel.", "At Sc, Rh and Ga, a coarser mesh of k-points may change the gradient by up to a quarter, or by 0.04 × 10²¹ V/m² where it is small."]}, "run_times": {"this_property": ["r²SCAN single point with electric field gradients (4 atoms, 18,000 k-points): 75 s on 4 vCPUs (Intel Xeon).", "r²SCAN single point with electric field gradients on a coarser k-mesh as a check (4 atoms, 6,400 k-points): 88 s on 4 vCPUs (Intel Xeon).", "r²SCAN single point (4 atoms, 3,456 k-points): 31 s on 4 vCPUs (AMD EPYC).", "Together these used 13 vCPU-minutes."]}}